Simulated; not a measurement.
{"formula": "Sr4Ta2O9", "space_group": "P6_3/m", "property": "electric field gradients and quadrupole couplings", "method": {"name": "r²SCAN", "program": "dft", "known_error": "In our tests on 74 crystals, 83 quadrupole couplings of various elements lay typically 10% from the measured ones, and within 25% four times in five, though small ones can be far off."}, "notes": ["The gradients are for atoms at rest. Vzz is the tensor's principal value of largest size. A coupling is the size of eQVzz/h, for the isotope's tabulated quadrupole moment Q (Stone, IAEA, INDC(NDS)-0833, 2021). A site's number counts its element's sites in the structure's order.", "Spin–orbit coupling is left out, which can move the gradients at and beside Ta. In our tests it moved some heavy elements' by next to nothing, and Bi's in Bi₂Se₃ by over half.", "The remaining notes are on the crystal's structure and ground state.", "In a wide-gap oxide of Ti, V, Nb, Ta, Mo or W, the gap in r²SCAN is typically 0 to 15% below the measured edge of absorption, by our tests."], "caution": "Some of these results are doubtful; see the notes after them.", "structure": {"cell": {"a": 5.885, "c": 15.69}, "sites": [["Sr", "2a", 0, 0, 0.25], ["Sr", "2b", 0, 0, 0], ["Sr", "4f", "1/3", "2/3", 0.1375], ["Ta", "4f", "1/3", "2/3", 0.6548], ["O", "6h", 0.4495, 0.04, 0.25], ["O", "12i", 0.0823, 0.3506, 0.6029]], "relaxed_in": "r²SCAN", "starting_structure": "a calculated one from the Alexandria database"}, "values": {"sites": {"Sr1": {"Vzz_1e21_V_per_m2": 6.11, "asymmetry": 0.0, "isotope": "87Sr", "quadrupole_coupling_size_MHz": 45.0, "highest_NQR_line_MHz": 7.5}, "Sr2": {"Vzz_1e21_V_per_m2": -7.17, "asymmetry": 0.0, "isotope": "87Sr", "quadrupole_coupling_size_MHz": 52.9, "highest_NQR_line_MHz": 8.82}, "Sr3": {"Vzz_1e21_V_per_m2": 9.17, "asymmetry": 0.0, "isotope": "87Sr", "quadrupole_coupling_size_MHz": 67.6, "highest_NQR_line_MHz": 11.3}, "Ta": {"Vzz_1e21_V_per_m2": 21.3, "asymmetry": 0.0, "isotope": "181Ta", "quadrupole_coupling_size_MHz": 1634, "highest_NQR_line_MHz": 350}, "O1": {"Vzz_1e21_V_per_m2": -3.17, "asymmetry": 0.89, "Vzz_axis": "at right angles to c", "isotope": "17O", "quadrupole_coupling_size_MHz": 1.96, "highest_NQR_line_MHz": 0.528}, "O2": {"Vzz_1e21_V_per_m2": 1.35, "asymmetry": 0.71, "Vzz_axis": "at 85° to its shortest bond (to Ta)", "isotope": "17O", "quadrupole_coupling_size_MHz": 0.837, "highest_NQR_line_MHz": 0.232}}}, "ground_state": {"method": "r²SCAN", "program": "dft", "energy_above_hull_meV_per_atom": 7, "magnetic_order": "none"}, "notes_on_the_results": {"notes": ["By Löwdin's projections, O1's p orbital along the axis of Vzz holds 1.72 electrons, and the two across it 1.65 each on average; O2's p orbital along the axis of Vzz holds 1.65 electrons, and the two across it 1.65 each on average. These counts move charge from anions to cations, so they compare only between sites with like neighbours, and to about 0.03 electron. In our tests an imbalance of under 0.2 electron followed the gradient poorly.", "Where the asymmetry is near 1, Vzz's sign and axis say little.", "The remaining notes are on the crystal's structure and ground state.", "The crystal lies 7 meV per atom above another structure of this formula, one from Alexandria in space group P2_1/c."]}, "run_times": {"this_property": ["r²SCAN single point with electric field gradients (30 atoms, 147 k-points): 9 s on 16 vCPUs (AMD EPYC).", "r²SCAN single point (30 atoms, 147 k-points): 12 s on 16 vCPUs (AMD EPYC).", "Together these used 5.6 vCPU-minutes."]}}